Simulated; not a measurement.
{"material": "amorphous Ge₀.₇Hf₀.₃O₂ on 4H-SiC", "family": "amorphous insulators on GaN and silicon carbide", "design": {"channel": "4H-SiC", "host": "Ge", "guest": "Hf", "share": 0.3, "nitrogen": 0}, "what": "one cell of amorphous Ge₀.₇Hf₀.₃O₂", "formula": "Hf11Ge26O74", "method": "Quenched from the melt with the learned potential PET-MAD, which also gave the vibrations, and relaxed with its cell in r²SCAN (our DFT code). The gap with vibrations is from one snapshot, so its difference from the gap at rest is noisy. A gap is at Γ. It passes over one filled level for every 20 anions, and up to as many empty ones that are spread over fewer than ten atoms. The optical permittivity is from r²SCAN in VASP.", "check_against_measurements": {"summary": "Barriers for holes were compared with 18 photoemission values from three groups, mostly of simple oxides on GaN. A change of insulator within one group's values was 0.63 eV off, against 1.03 eV for predicting no change, but among the metal oxides alone it was hardly better than predicting no change. Barriers for electrons failed the same check (1.6 eV off, no better than no change), and oxynitrides, the interface's own dipole and the other properties are unchecked.", "properties": {"barrier for holes": {"bar": "missed, with an error in a change of 0.63 eV, where 0.5 was allowed and predicting no change gives 1.03", "least_change_taken_as_resolved": "0.65 eV"}}, "failed": {"barrier for electrons": "an error in a change of 1.63 eV, against a bar of 0.50 and 1.60 for predicting no change"}}, "known_limit": "Against 12 measured cases on GaN and SiC, ten of this method's conduction edges were within about 0.8 eV, as often high as low. MgO's was about 3 eV too low, and that of an oxide of Al and Ti 1.5 eV too high. So a change in the barrier for electrons between insulators was no better than predicting none.", "caveats": ["By our own rule, a cell is partly crystallised if its cations' strongest Bragg peak is over half a perfect crystal's. Glassy ones have 0.15 to 0.4 of it, and some lie between.", "The hybrid's gaps of these glasses can miss those of real films by about 2 eV either way. Silica's is 9.9 eV against a measured 8.9 (Afanas'ev and Stesmans, 2000), and MgO's barriers on GaN are 2.3 eV for holes and 0.1 for electrons, against a measured 1.2 and 2.8 (Supardan and colleagues, 2019)."], "quench_ps": 14.4, "partly_crystallised": false, "density_g_cm3": 4.884, "optical_permittivity_zz": 2.923, "gap_ev": {"r2scan": 4.022, "hse06": 5.17, "dielectric_dependent_pbe0": 6.872, "dielectric_dependent_pbe0_with_vibrations": 6.545}, "cations": {"Ge": {"anions_around": 4.231, "median_bond_angstrom": 1.755}, "Hf": {"anions_around": 6.182, "median_bond_angstrom": 2.092}}, "largest_force_left_ev_angstrom": 0.038, "structure_from_learned_potential": {"lattice_angstrom": [[12.123, 0.0, 0.0], [0.0, 12.123, 0.0], [0.0, 0.0, 12.123]], "sites_fractional": [["Ge", 0.6102, 0.6202, 0.9484], ["O", 0.6116, 0.9675, 0.6283], ["O", 0.6379, 0.7274, 0.2788], ["Hf", 0.2508, 0.3339, 0.4656], ["Hf", 0.5926, 0.6794, 0.4557], ["Hf", 0.155, 0.7903, 0.6115], ["Hf", 0.3922, 0.6596, 0.7076], ["O", 0.2774, 0.7232, 0.984], ["O", 0.6582, 0.6051, 0.0827], ["O", 0.0825, 0.4071, 0.5371], ["O", 0.3499, 0.9118, 0.3104], ["O", 0.9575, 0.4016, 0.298], ["Ge", 0.9941, 0.8717, 0.8469], ["O", 0.0468, 0.8428, 0.7199], ["Ge", 0.3834, 0.0323, 0.8959], ["O", 0.9648, 0.9164, 0.5093], ["O", 0.6912, 0.6665, 0.841], ["O", 0.3787, 0.9853, 0.6214], ["O", 0.4476, 0.4243, 0.6999], ["O", 0.5789, 0.2608, 0.3086], ["Hf", 0.2669, 0.0936, 0.6667], ["O", 0.0968, 0.5693, 0.3851], ["O", 0.5166, 0.8684, 0.1152], ["O", 0.36, 0.2317, 0.4076], ["O", 0.4025, 0.1365, 0.9866], ["O", 0.3265, 0.3506, 0.8872], ["Ge", 0.2344, 0.828, 0.8933], ["O", 0.9283, 0.996, 0.8696], ["Ge", 0.4172, 0.2046, 0.1108], ["O", 0.5283, 0.0758, 0.4394], ["Hf", 0.3443, 0.4319, 0.1998], ["O", 0.1251, 0.99, 0.3464], ["O", 0.5585, 0.4873, 0.9247], ["O", 0.5459, 0.362, 0.4968], ["Ge", 0.4901, 0.9338, 0.6956], ["Ge", 0.8375, 0.4762, 0.3421], ["O", 0.4305, 0.6912, 0.3837], ["Ge", 0.0226, 0.4693, 0.0178], ["Ge", 0.021, 0.541, 0.5115], ["O", 0.909, 0.7624, 0.8911], ["O", 0.552, 0.2767, 0.8566], ["O", 0.063, 0.6554, 0.5849], ["O", 0.312, 0.5168, 0.057], ["Ge", 0.4772, 0.1714, 0.3472], ["O", 0.263, 0.569, 0.2627], ["O", 0.8266, 0.7572, 0.109], ["Ge", 0.0859, 0.4609, 0.2848], ["Ge", 0.0653, 0.015, 0.4749], ["O", 0.1942, 0.3689, 0.3116], ["O", 0.6408, 0.5359, 0.4105], ["O", 0.8833, 0.3378, 0.6332], ["Ge", 0.8456, 0.957, 0.5848], ["Ge", 0.7338, 0.6729, 0.1858], ["O", 0.9066, 0.5544, 0.0051], ["Ge", 0.8161, 0.4452, 0.6988], ["O", 0.3109, 0.4799, 0.4837], ["O", 0.1281, 0.4813, 0.9202], ["Ge", 0.9266, 0.6978, 0.0222], ["O", 0.4943, 0.7076, 0.9369], ["O", 0.1941, 0.229, 0.585], ["O", 0.3814, 0.1993, 0.719], ["O", 0.5027, 0.9997, 0.8247], ["Hf", 0.4774, 0.8191, 0.269], ["Ge", 0.4255, 0.7857, 0.037], ["O", 0.8357, 0.1938, 0.8667], ["O", 0.7584, 0.9817, 0.4712], ["O", 0.26, 0.0353, 0.8213], ["O", 0.5017, 0.3228, 0.0834], ["O", 0.0986, 0.4996, 0.1434], ["Ge", 0.5956, 0.3988, 0.3596], ["Ge", 0.8381, 0.3197, 0.9344], ["O", 0.6987, 0.7124, 0.5721], ["O", 0.1978, 0.7858, 0.4415], ["O", 0.7226, 0.3247, 0.0209], ["O", 0.286, 0.6776, 0.5891], ["O", 0.3497, 0.902, 0.9614], ["Ge", 0.6149, 0.973, 0.4843], ["O", 0.0112, 0.1476, 0.4761], ["Ge", 0.9206, 0.1119, 0.7863], ["Ge", 0.2747, 0.4811, 0.9203], ["O", 0.4788, 0.4504, 0.2804], ["Ge", 0.5902, 0.3543, 0.973], ["O", 0.8821, 0.5268, 0.473], ["Ge", 0.2127, 0.8768, 0.3269], ["O", 0.4484, 0.111, 0.2158], ["O", 0.3183, 0.5716, 0.8207], ["O", 0.9622, 0.3381, 0.0084], ["O", 0.8648, 0.0847, 0.6539], ["Hf", 0.2087, 0.6648, 0.1291], ["O", 0.815, 0.4247, 0.8411], ["O", 0.8267, 0.8599, 0.6881], ["Hf", 0.7784, 0.705, 0.7095], ["O", 0.3794, 0.7216, 0.1614], ["O", 0.2606, 0.7892, 0.7574], ["O", 0.7395, 0.3763, 0.3248], ["O", 0.8768, 0.5756, 0.6883], ["O", 0.0428, 0.1768, 0.7413], ["O", 0.8305, 0.5896, 0.2529], ["O", 0.1717, 0.7923, 0.2203], ["Ge", 0.428, 0.3126, 0.79], ["O", 0.6778, 0.4683, 0.6673], ["O", 0.3041, 0.2813, 0.1506], ["Ge", 0.5509, 0.4565, 0.6025], ["O", 0.5631, 0.8549, 0.4206], ["O", 0.4856, 0.7917, 0.7094], ["O", 0.503, 0.5955, 0.587], ["Hf", 0.2848, 0.6286, 0.422], ["O", 0.1643, 0.9802, 0.578], ["O", 0.111, 0.8843, 0.9336], ["Hf", 0.0198, 0.2557, 0.5967], ["O", 0.0642, 0.6965, 0.0553]]}, "structure_after_r2scan": {"lattice_angstrom": [[11.684, 0.305, -0.031], [0.305, 12.325, 0.201], [-0.031, 0.201, 11.9]], "sites_fractional": [["Ge", 0.6195, 0.6158, 0.9428], ["O", 0.6105, 0.9901, 0.6066], ["O", 0.6477, 0.6945, 0.2948], ["Hf", 0.3291, 0.3319, 0.4892], ["Hf", 0.5922, 0.6667, 0.4747], ["Hf", 0.1315, 0.8084, 0.6028], ["Hf", 0.3773, 0.6845, 0.7151], ["O", 0.2926, 0.7494, 0.9762], ["O", 0.6521, 0.5952, 0.0854], ["O", 0.066, 0.4339, 0.5782], ["O", 0.3522, 0.913, 0.306], ["O", 0.9731, 0.3873, 0.3537], ["Ge", 0.9924, 0.8812, 0.8559], ["O", 0.0386, 0.8844, 0.7196], ["Ge", 0.3874, 0.055, 0.8779], ["O", 0.9827, 0.918, 0.5061], ["O", 0.7199, 0.6532, 0.8446], ["O", 0.3767, 0.0157, 0.6162], ["O", 0.4111, 0.3827, 0.6671], ["O", 0.6049, 0.2364, 0.3281], ["Hf", 0.2396, 0.0974, 0.6657], ["O", 0.0902, 0.5743, 0.412], ["O", 0.5427, 0.8595, 0.1189], ["O", 0.377, 0.2023, 0.4032], ["O", 0.3663, 0.1461, 0.9807], ["O", 0.3232, 0.3589, 0.8944], ["Ge", 0.2448, 0.8681, 0.8883], ["O", 0.919, 0.005, 0.8734], ["Ge", 0.3982, 0.222, 0.0932], ["O", 0.5507, 0.0207, 0.3569], ["Hf", 0.3256, 0.4363, 0.205], ["O", 0.1203, 0.0052, 0.3271], ["O", 0.5615, 0.4911, 0.9133], ["O", 0.514, 0.3386, 0.4999], ["Ge", 0.493, 0.948, 0.683], ["Ge", 0.8434, 0.4702, 0.3494], ["O", 0.4296, 0.6963, 0.3932], ["Ge", 0.0245, 0.46, 0.0382], ["Ge", 0.9907, 0.5585, 0.5436], ["O", 0.9187, 0.7602, 0.8847], ["O", 0.55, 0.2784, 0.8517], ["O", 0.0113, 0.6896, 0.5992], ["O", 0.3084, 0.5304, 0.0583], ["Ge", 0.492, 0.1519, 0.3252], ["O", 0.2539, 0.5845, 0.2647], ["O", 0.821, 0.7463, 0.1057], ["Ge", 0.0947, 0.4607, 0.3211], ["Ge", 0.0641, 0.0302, 0.4583], ["O", 0.2211, 0.3785, 0.3458], ["O", 0.6035, 0.5044, 0.4543], ["O", 0.8722, 0.3201, 0.6271], ["Ge", 0.8547, 0.9519, 0.5835], ["Ge", 0.7379, 0.6543, 0.1851], ["O", 0.9053, 0.5493, 0.0065], ["Ge", 0.8028, 0.426, 0.6961], ["O", 0.3354, 0.4932, 0.4857], ["O", 0.1215, 0.4791, 0.9284], ["Ge", 0.9275, 0.6882, 0.0194], ["O", 0.5086, 0.7176, 0.9256], ["O", 0.2143, 0.246, 0.5818], ["O", 0.3613, 0.1767, 0.7649], ["O", 0.5132, 0.0043, 0.8156], ["Hf", 0.4893, 0.8206, 0.2749], ["Ge", 0.4421, 0.797, 0.0324], ["O", 0.8518, 0.2071, 0.8496], ["O", 0.7752, 0.9693, 0.4576], ["O", 0.2506, 0.0143, 0.8216], ["O", 0.4924, 0.3301, 0.0742], ["O", 0.0986, 0.4663, 0.1697], ["Ge", 0.5894, 0.375, 0.3676], ["Ge", 0.8457, 0.3173, 0.9361], ["O", 0.7036, 0.6883, 0.5927], ["O", 0.1861, 0.7985, 0.4333], ["O", 0.7224, 0.3145, 0.0188], ["O", 0.2585, 0.6824, 0.5952], ["O", 0.3707, 0.9213, 0.9613], ["Ge", 0.629, 0.9583, 0.4669], ["O", 0.0137, 0.1627, 0.4665], ["Ge", 0.9262, 0.1112, 0.7727], ["Ge", 0.2703, 0.4897, 0.9227], ["O", 0.4701, 0.4243, 0.2843], ["Ge", 0.5882, 0.3574, 0.9655], ["O", 0.859, 0.5493, 0.4666], ["Ge", 0.2088, 0.8871, 0.3151], ["O", 0.4518, 0.1241, 0.1886], ["O", 0.3184, 0.5753, 0.819], ["O", 0.9656, 0.3325, 0.0216], ["O", 0.8594, 0.0778, 0.6471], ["Hf", 0.224, 0.6873, 0.1232], ["O", 0.8167, 0.4252, 0.8416], ["O", 0.8191, 0.8542, 0.6812], ["Hf", 0.8109, 0.6965, 0.7139], ["O", 0.3955, 0.7291, 0.1617], ["O", 0.2505, 0.8071, 0.7539], ["O", 0.7346, 0.3859, 0.3282], ["O", 0.8832, 0.5452, 0.6747], ["O", 0.0564, 0.1643, 0.7161], ["O", 0.8477, 0.5617, 0.2344], ["O", 0.1688, 0.8155, 0.2018], ["Ge", 0.4137, 0.3041, 0.7925], ["O", 0.6556, 0.4284, 0.6746], ["O", 0.2823, 0.2987, 0.1408], ["Ge", 0.5321, 0.4532, 0.5909], ["O", 0.58, 0.8319, 0.4346], ["O", 0.4809, 0.8086, 0.6871], ["O", 0.492, 0.5945, 0.6156], ["Hf", 0.279, 0.6342, 0.4284], ["O", 0.1677, 0.9906, 0.5636], ["O", 0.1088, 0.8838, 0.9475], ["Hf", 0.0286, 0.277, 0.5794], ["O", 0.068, 0.6776, 0.0621]]}, "run_times": ["r²SCAN and HSE06 on the channel's crystal in our DFT code (8 atoms): 8 s on 16 vCPUs (Intel Xeon).", "melt, quench and vibrations of the glass with PET-MAD, 6 runs (111 atoms): 2,242 to 2,909 s each on 4 vCPUs (AMD EPYC).", "r²SCAN relaxation of the glass in our DFT code, 6 runs (111 atoms): 162 to 898 s each on 16 vCPUs (AMD EPYC).", "levels of the glass in our DFT code, once with HSE06 and twice with dielectric-dependent PBE0, 6 runs (111 atoms): 508 to 974 s each on 16 vCPUs (AMD EPYC).", "melt and quench of the insulator on the channel with PET-MAD, 10 runs (282 atoms): 1,278 to 1,921 s each on 16 vCPUs (AMD EPYC).", "r²SCAN relaxation of the stack in our DFT code, 10 runs (378 atoms): 232 to 785 s each on 16 vCPUs (Intel Xeon)."]}